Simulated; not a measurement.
{"formula": "ScMgZn4", "space_group": "F-43m", "property": "Bader charges", "method": {"name": "r²SCAN, with Bader's analysis of the density", "program": "our DFT code", "known_error": "In our tests on over 100 crystals, our DFT code's and VASP's mean charges of an element differed by 0.01 e in the median, and by about 0.3 e at most, in perchlorates, where our DFT code's match a calculation with all the electrons."}, "notes": ["A Bader charge is not an oxidation state: in a salt it's usually smaller, and in an alloy it also counts how the atoms share the space.", "Our own script averages the atoms' charges, and gives any maximum of the density on a bond between two like atoms of a non-metal or metalloid to those atoms.", "Electrons between the atoms, as in an electride, count as an atom's unless the density has a maximum there."], "structure": {"cell": {"a": 7.316}, "sites": [["Sc", "4a", 0, 0, 0], ["Mg", "4c", 0.25, 0.25, 0.25], ["Zn", "16e", 0.6259, 0.6259, 0.6259]], "relaxed_in": "r²SCAN", "starting_structure": "a calculated one from the Alexandria database"}, "values": {"mean_charges_e": {"Sc": 1.44, "Mg": 1.55, "Zn": -0.75}, "mean_basin_volumes_Å3": {"Sc": 12.7, "Mg": 6.6, "Zn": 19.7}}, "ground_state": {"method": "r²SCAN", "program": "our DFT code", "energy_above_hull_meV_per_atom": 37, "magnetic_order": "none"}, "notes_on_the_results": {"notes": ["The remaining notes are on the crystal's structure and ground state.", "The crystal lies 37 meV per atom above another structure of this formula, one built by analogy with a form of PrMgZn₄, in space group P6/mmm."]}, "run_times": {"this_property": ["Our DFT code, r²SCAN single point with Bader charges (6 atoms, 1,024 k-points): 21 s on 4 vCPUs (Intel Xeon)."]}}